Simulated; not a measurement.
{"formula": "Rb2Ce2ScS6", "space_group": "C2/m", "property": "Bader charges", "method": {"name": "r²SCAN+rVV10, with Bader's analysis of the density", "program": "our DFT code", "known_error": "In our tests on over 100 crystals, our DFT code's and VASP's mean charges of an element differed by 0.01 e in the median, and by about 0.3 e at most, in perchlorates, where our DFT code's match a calculation with all the electrons."}, "notes": ["A Bader charge is not an oxidation state: in a salt it's usually smaller, and in an alloy it also counts how the atoms share the space.", "Our own script averages the atoms' charges, and gives any maximum of the density on a bond between two like atoms of a non-metal or metalloid to those atoms.", "Electrons between the atoms, as in an electride, count as an atom's unless the density has a maximum there.", "The remaining notes are on the crystal's structure and ground state.", "r²SCAN leaves the 4f electron of trivalent Ce at the Fermi level, which can make an insulator a metal. A partly filled 4f shell has several states in r²SCAN, and a calculation can end in one that is up to 0.1 eV per atom above the lowest.", "r²SCAN+rVV10 can give a metal moments that are too large, or that the real one lacks, and can choose the wrong order."], "caution": "The crystal's structure or ground state is in some doubt; see the notes after the results.", "structure": {"cell": {"a": 6.977, "b": 11.98, "c": 8.061, "beta": 106.85}, "sites": [["Rb", "4g", 0, 0.1688, 0], ["Ce", "4h", 0, 0.3338, 0.5], ["Sc", "2c", 0, 0, 0.5], ["S", "4i", 0.2506, 0, 0.3139], ["S", "8j", 0.2216, 0.1592, 0.6871]], "relaxed_in": "r²SCAN+rVV10", "starting_structure": "a calculated one from the Alexandria database"}, "values": {"mean_charges_e": {"Rb": 0.82, "Ce": 1.95, "Sc": 1.89, "S": -1.24}, "mean_basin_volumes_Å3": {"Rb": 28.6, "Ce": 19.2, "Sc": 10.4, "S": 33.6}}, "ground_state": {"method": "r²SCAN+rVV10", "program": "our DFT code", "energy_above_hull_meV_per_atom": 32, "magnetic_order": "ferromagnetic", "kind_of_order_is_decided_in_this_method": false}, "notes_on_the_results": {"notes": ["The basins leave out 5% of the cell, where the density is under 0.001 electrons per bohr³.", "The remaining notes are on the crystal's structure and ground state.", "The magnetic order is undecided, since the lowest states are too close to rank with confidence.", "The ground state's Fermi level lies less than 0.1 eV above a gap of about 1.3 eV, with 1 electron between them for every 11 atoms, and less than 0.1 eV below a gap of about 0.5 eV, with 1 hole between them for every 11 atoms."]}, "run_times": {"this_property": ["Our DFT code, r²SCAN+rVV10 single point with Bader charges (11 atoms, 294 k-points, spin-polarised): 85 s on 16 vCPUs (AMD EPYC)."]}}